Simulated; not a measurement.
{"formula": "BaPdTeO6", "space_group": "P312", "property": "point defect", "of": {"defect": "Pd on Te's site"}, "method": {"name": "r²SCAN supercell at one k-point, searched from several starting structures in PBEsol, corrected for its size, and set against HSE06's band edges", "program": "VASP 6.6.1, with our DFT code for the band edges and the permittivity, and pydefect 0.10.1 for the correction"}, "notes": ["Charges from +2 to −4 were calculated, in a supercell of 72 atoms whose images lie 10.4 Å apart. There, at one mean-value k-point, away from Γ, VASP relaxed 22 defect structures with PBEsol, and then, with r²SCAN, the best at each charge that the defect held. A relaxation stops, often at its first step in the second functional, once it is predicted to gain under 4 meV more in the first or 8 meV in the second, and that gain is counted. One that runs out of steps may have up to 50 meV left. The size correction (after Kumagai and Oba) uses a static permittivity of 7.7 to 11.4 by axis.", "Where Pd has a partly filled d or f shell, its levels are less sure, since r²SCAN misplaces such a shell.", "Each charge's spin was chosen at a k-point that splits degenerate levels, and in PBEsol unless another came close there, so a higher one may be the true one. Only the nearest neighbours are listed, so longer bonds may be left out. In such a compound of Pd, HSE06's gap may be too wide as well as too narrow, and the levels' depths err with it. The edges' error also passes into the formation energies of charged states, and of those with a shallow or localised carrier.", "The remaining notes are on the crystal's structure and ground state.", "In our tests on compounds of Rh, Ir, Pd, Pt or Au with oxygen or a halogen, the gap in r²SCAN was typically 30 to 50% narrower than HSE06's, which may itself be too wide."], "caution": "Some of these results are doubtful; see the notes after them.", "values": {"host_band_gap_eV": 3.32, "stable_charges": null, "transition_levels": [{"charges": "+1/0", "above_valence_band_eV": null, "below_conduction_band_eV": null}, {"charges": "0/-1", "above_valence_band_eV": null, "below_conduction_band_eV": null}, {"charges": "-1/-2", "above_valence_band_eV": null, "below_conduction_band_eV": null}], "formation_energy_with_fermi_level_at_valence_band_top_eV": {"+1": null, "0": null, "-1": null, "-2": 7.43}, "formation_energy_with_fermi_level_in_mid_gap_eV": null, "growth_for_these_energies": {"chemical_potentials_from_elements_at_0_K_eV": {"Pd": -0.43, "Te": -2.65}, "in_equilibrium_with": ["solid BaTeO₄ from the Materials Project", "solid PdO from the Materials Project", "solid Ba₃Te₂O₉ from the Materials Project"]}, "opposite_growth": {"chemical_potentials_from_elements_at_0_K_eV": {"Pd": -0.43, "Te": -1.95}, "in_equilibrium_with": ["solid BaTeO₄ from the Materials Project", "solid PdO from the Materials Project", "solid BaTe₂O₆ from the Materials Project"], "adds_to_formation_energy_eV": 0.7}, "unpaired_electrons": {"+1": 1, "0": 2, "-1": 1, "-2": 0}}, "structure": {"cell": {"a": 5.22, "c": 5.841}, "sites": [["Ba", "1a", 0, 0, 0], ["Pd", "1d", "1/3", "2/3", 0.5], ["Te", "1f", "2/3", "1/3", 0.5], ["O", "6l", 0.3798, 0.0095, 0.6873]], "relaxed_in": "r²SCAN", "starting_structure": "a calculated one from the Alexandria database"}, "ground_state": {"method": "r²SCAN", "program": "our DFT code", "energy_above_hull_meV_per_atom": 0, "magnetic_order": "none"}, "notes_on_the_results": {"notes": ["Aligned by the mean electrostatic potential, HSE06's valence-band top lies 0.96 eV below r²SCAN's, and its conduction-band bottom 0.40 eV above r²SCAN's, whose gap is 1.97 eV with the supercell's settings. These values leave out spin–orbit coupling, which narrows the ground state's gap by 0.05 eV. Unless it is said below, a deep level stays put while those edges move, so its depth changes by that edge's shift.", "At a charge of −2, it has 6 O at 2.00 Å, where Te had 6 O at 1.94 Å. At a charge of −1, with one unpaired electron and 61% of the atoms' spin on one Pd and two O, it has 6 O at 1.96 to 1.99 Å, where Te had 6 O at 1.94 Å. At a charge of 0, with two unpaired electrons and 78% of the atoms' spin on one Pd and six O, it has 6 O at 1.96 Å, where Te had 6 O at 1.94 Å. At a charge of +1, with one unpaired electron and 73% of the atoms' spin on five O and two Pd, it has 6 O at 1.95 Å, where Te had 6 O at 1.94 Å.", "By these energies the crystal can't form from O₂ at 1000 K and 1 bar (−1.10 eV for O), so the growth that needs the least of that gas is taken, whether or not it is the best.", "The following capture's numbers are only for information, and aren't settled, since the energy of one of its two charges isn't. At a charge of −1 the defect can capture a hole from the valence-band top, which frees 1.75 eV. The energy that the atoms then give to phonons is uncertain, since before they move the captured carrier may lie partly in a band, so it isn't given, and nor is what follows from it. Any error in HSE06's gap passes into these energies. Transitions within Pd's own d or f shells weren't calculated. The hole is taken from its band's edge, though by this method it first traps itself in this crystal, by 0.37 eV, which would lower the zero-phonon line by as much.", "This method gives each carrier all of its band edge's move from r²SCAN to HSE06, or none of it, though a carrier may really take a part. Carriers that several atoms near the defect share are given none, which may leave the calculated state too low at a charge of +2, +1, 0 and −1. Carriers in a wide orbital are given all of it, which raises the calculated state by 1.9 eV at a charge of +2, and may be too much. So the energy at a charge of +2, +1, 0 or −1 turns on that, and isn't settled. That leaves the list of stable charges, the formation energy in mid-gap and the levels (+1/0), (0/−1) and (−1/−2) unsettled.", "These numbers aren't settled, and are only for information. The charges that came out stable are +1, 0, −1 and −2. With the Fermi level at the valence-band top, the formation energy came out at 3.65 eV at a charge of +2, 2.38 eV at +1, 3.21 eV at 0 and 4.96 eV at −1. Counted from the valence-band top, the runs put the level (+1/0) at 0.83 eV, the level (0/−1) at 1.75 eV and the level (−1/−2) at 2.47 eV. In mid-gap the formation energy came out at 3.21 eV."], "on_the_method": {"known_error": "This sort of defect wasn't checked systematically, but donors' levels deeper than 0.1 eV were 0.4 eV from measured ones on average, and anion vacancies' 0.6 eV; formation energies were 0.5 eV off for Schottky and Frenkel pairs, nearly all in halides, and a like calculation of neutral oxygen vacancies was 0.8 eV off."}}, "run_times": {"this_property": ["Our DFT code, r²SCAN single point (9 atoms, 81 k-points): 12 s on 4 vCPUs (Intel Xeon).", "Our DFT code, HSE06 single point with band energies (9 atoms, 81 k-points, bands at 1 k-point): 19 s on 16 vCPUs (AMD EPYC).", "Our DFT code, r²SCAN single point with band energies (9 atoms, 180 k-points, bands at 4 k-points): 16 s on 4 vCPUs (Intel Xeon).", "Our DFT code, r²SCAN DFPT Γ-point phonons, permittivity and Born charges with their ground state (9 atoms, 5×5×5 k-mesh, further k-points of its own for the field's response): 25 s on 16 vCPUs (AMD EPYC).", "pydefect, finite-size charge corrections, 33 runs: 2 to 3 s each on 4 vCPUs (Intel Xeon), summing to 71 s.", "Its runs, timed or not, include those on the perfect crystal, and any on an element, but not those behind its hull of competing phases."]}}